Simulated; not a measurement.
{"formula": "LaIrSi", "space_group": "P6_3/mmc", "property": "Mössbauer parameters", "of": {"nucleus": "193Ir"}, "method": {"name": "r²SCAN", "program": "dft", "known_error": "These runs use's own PAW data, which differ from the ground state's."}, "notes": ["Spin–orbit coupling is left out, which can move the gradients at and beside Ir. In our tests it moved some heavy elements' by next to nothing, and Bi's in Bi₂Se₃ by over half."], "caution": "The crystal's structure or ground state is in some doubt; see the notes after the results.", "values": {"sites": {"Ir": {"isomer_shift_mm_per_s": 1.4, "quadrupole_splitting_mm_per_s": 3.38, "Vzz_1e21_V_per_m2": 21.9, "asymmetry": 0, "Vzz_axis": "along c"}}}, "structure": {"cell": {"a": 4.129, "c": 8.893}, "sites": [["La", "2a", 0, 0, 0], ["Ir", "2c", "1/3", "2/3", 0.25], ["Si", "2d", "1/3", "2/3", 0.75]], "relaxed_in": "r²SCAN", "starting_structure": "a calculated one from the Alexandria database"}, "ground_state": {"method": "r²SCAN", "program": "dft", "energy_above_hull_meV_per_atom": 83, "magnetic_order": "none"}, "notes_on_the_results": {"notes": ["The parameters are for atoms at rest. Velocities are for the γ ray of 73 keV. The splitting has the sign of eQVzz, for the ground level's tabulated quadrupole moment Q of +751 mb (Stone, IAEA, INDC(NDS)-0833, 2021).", "By Löwdin's projections in the DFT code, Ir's d orbitals hold 8.10 electrons, and dxy + dx²−y² − (dxz + dyz)/2 − dz² is −0.10, with z along the axis of Vzz. These counts move charge from anions to cations, so they compare only between sites with like neighbours, and to about 0.03 electron. A positive imbalance makes Vzz more positive, but uneven p orbitals, which aren't counted, often outweigh it.", "The isomer shift is against Ir metal, from the density at the nucleus by a straight line that is fitted to the measured shifts of 7 sites. So few sites make the known error itself unsure, and five of them are complex ions, which we calculated in salts of our own choice.", "The remaining notes are on the crystal's structure and ground state.", "The crystal lies 83 meV per atom above another structure of this formula, a measured one (COD 2107015) in space group P2_13."]}, "run_times": {"this_property": ["r²SCAN single point with electric field gradients (6 atoms, 3,600 k-points): 90 s on 4 vCPUs (Intel Xeon).", "r²SCAN single point with electric field gradients on a coarser k-mesh as a check (6 atoms, 1,792 k-points): 24 s on 4 vCPUs (Intel Xeon).", "r²SCAN single point (6 atoms, 864 k-points): 18 s on 4 vCPUs (Intel Xeon).", "Together these used 8.8 vCPU-minutes."]}}